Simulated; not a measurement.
{"formula": "LiH", "space_group": "Fm-3m", "property": "sound speeds, the Debye temperature, and rough estimates of the thermal conductivity", "method": {"name": "Christoffel's equation for sound, starting from the crystal as relaxed in vdW-DF2", "program": "VASP 6.6.1", "run_in": "vdW-DF2", "by_quantity": ["Debye temperature, longitudinal speed of sound, transverse speed of sound: vdW-DF2, from the elastic constants"], "in_general": "The elastic constants, from strained cells in the ground state's own method, give the speeds and the Debye temperature. Cahill's model gives the conductivity of a glass, and Slack's formula a rough one for the crystal, with no scattering calculated and the anharmonicity guessed from Poisson's ratio. In our test on 51 measured crystals, with r²SCAN's elastic constants, Slack's was typically off by a factor of 2.6, either way. The ground state's own program gives the stresses. Our own scripts fit the elastic constants to them, and apply the published formulas."}, "structure": {"cell": {"a": 4.033}, "sites": [["Li", "4a", 0, 0, 0], ["H", "4b", 0.5, 0.5, 0.5]], "relaxed_in": "vdW-DF2", "starting_structure": "a measured one, of the deuterated compound, from the Crystallography Open Database"}, "values": {"longitudinal_sound_speed_of_a_polycrystal_in_km/s": 10.32, "shear_sound_speed_of_a_polycrystal_in_km/s": 6.9, "Debye_mean_of_the_sound_speeds_in_km/s": 7.42, "highest_sound_speed_in_any_direction_in_km/s": 11.42, "lowest_sound_speed_in_any_direction_in_km/s": 5.43, "acoustic_impedance_of_a_polycrystal_in_MRayl": 8.3, "Debye_temperature_from_the_elastic_constants_in_K": 1095, "least_lattice_thermal_conductivity_at_300_K_by_Cahill's_model_in_W/(m_K)": 1.86, "lattice_thermal_conductivity_at_300_K_by_Slack's_formula_in_W/(m_K)": 82.1}, "notes_on_the_results": {"notes": ["Sound, from the elastic constants by VASP's vdW-DF2: in a polycrystal 10.32 km/s lengthwise and 6.90 in shear, from a bulk modulus of 34.6 GPa, a shear modulus of 38.3 GPa and a density of 0.81 g/cm³. Its acoustic impedance is 8.3 MRayl.", "The three waves' speeds in km/s are 9.07, 8.10 and 8.10 along a. Over all directions they range from 5.43 to 11.42.", "Debye temperature: 1095 K, from a mean speed of 7.42 km/s, which is over the single crystal's directions and weights the slowest waves most.", "Cahill's model gives 1.86 W/(m K) at 300 K for the conductivity that its lattice would have as a glass, which is roughly the least that it could have.", "Slack's formula gives 82 W/(m K) at 300 K, for 2 atoms in the primitive cell and a Grüneisen parameter of 0.96, which is only guessed from Poisson's ratio, 0.10. No scattering of phonons was calculated."]}, "run_times": {"this_calculation": ["The learned potential PET-OMat, finite-difference Hessian to precondition DFT's relaxation, 2 runs (2 atoms): 1 s each on 4 vCPUs (AMD EPYC).", "VASP, vdW-DF2 relaxation in a fixed cell for the elastic constants, 2 runs (2 atoms, 10×10×10 k-mesh, 1 step): 10 to 14 s each on 16 vCPUs (AMD EPYC).", "Together these used 6.5 vCPU-minutes."]}}